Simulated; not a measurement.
{"formula": "Sc6Se2S3", "space_group": "C2/m", "property": "orbital make-up of the electronic states", "method": {"name": "r²SCAN, with Löwdin's projections of the states", "program": "our DFT code", "known_error": "In our tests on 61 crystals, our DFT code and VASP agreed within 0.05 eV on a centre and 1 point on a share nine times in ten, but another choice of orbitals often changes a share by 10 to 60% of itself, and typically moves a centre by 0.1 eV, or by 0.3 for an early metal's d and 0.7 for a metal's p."}, "notes": ["Our DFT code projects the states on free atoms' orbitals, made orthogonal by Löwdin's method, and our own script averages over energy, so counts and shares are approximate.", "A shell's centre is the mean energy of the middle 80% of its filled states, over all its element's atoms, and its marks are the means around their 10% and 90% points. Its count includes its share of the bonds, so a formally empty shell has one too.", "Energies are from the Fermi level, and states are counted down to −17 eV. A shell may have gaps between its marks, so its centre is a mean and needn't be a level. Weight in a distant band can pull a mark far out, and the centre too.", "Densities of states are of both spins, and are converged to about 5%, except beside narrow peaks and in dips. Those at the Fermi level are averaged over about 0.1 eV, so beside a steep edge they take in its tail.", "The rest of the states lies in shells that aren't named, such as most elements' outer s, or in no orbital, as between the atoms. Most metals' empty p shells aren't projected on, so their neighbours' counts and shares take in part of that weight.", "The d shell of Sc is wide enough to take in part of the neighbours' states, so its weight in the filled states and at the Fermi level can be too high.", "These states are calculated without spin–orbit coupling, which would split Se 4p."], "structure": {"cell": {"a": 6.404, "b": 11.106, "c": 6.496, "beta": 109.42}, "sites": [["Sc", "4i", 0.2583, 0, 0.2765], ["Sc", "8j", 0.2447, 0.166, 0.732], ["Se", "4g", 0, 0.1652, 0], ["S", "2c", 0, 0, 0.5], ["S", "4h", 0, 0.3305, 0.5]], "relaxed_in": "r²SCAN", "starting_structure": "a calculated one from the Alexandria database"}, "values": {"filled_shells": {"Sc 3d": {"electrons_per_atom": 2.0, "centre_eV": -2.99, "lower_mark_eV": null, "upper_mark_eV": -0.3}, "Se 4p": {"electrons_per_atom": 4.7, "centre_eV": -5.11, "lower_mark_eV": -6.6, "upper_mark_eV": -4.1}, "S 3p": {"electrons_per_atom": 4.7, "centre_eV": -5.82, "lower_mark_eV": -7.0, "upper_mark_eV": -4.7}}, "states_at_the_fermi_level_per_eV_per_atom": 0.47, "mean_states_per_eV_per_atom_in_ranges_from_the_fermi_level": {"−1.5 to 0 eV": 0.46, "−0.3 to 0 eV": 0.4, "0 to 0.3 eV": 0.6, "0 to 1.5 eV": 0.89}, "shares_at_the_fermi_level_percent": {"Sc 3d": 88, "Se 4p": 2, "S 3p": 2, "the rest": 8}, "states_at_the_fermi_level_per_eV_per_atom_of_its_element": {"Sc 3d": 0.75, "Se 4p": 0.053, "S 3p": 0.034}}, "ground_state": {"method": "r²SCAN", "program": "our DFT code", "energy_above_hull_meV_per_atom": 53, "magnetic_order": "none"}, "notes_on_the_results": {"notes": ["Part of Sc 3d lies far down, among the s bands, which pull its lower mark down to −9.0 eV, so that isn't given as a value.", "Within 1.5 eV of the Fermi level the density of states, per eV and atom and averaged over about 0.1 eV, is highest (1.55) at the upper end of that range. Within 1.5 eV of the Fermi level it is lowest (0.31) at the lower end of that range."]}, "run_times": {"this_property": ["Our DFT code, r²SCAN single point with density of states (11 atoms, 294 k-points, 1,859-point k-mesh for the density of states): 32 s on 16 vCPUs (AMD EPYC)."]}}